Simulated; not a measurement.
{"material": "amorphous Zr₀.₇P₀.₃O₁.₃₁N₀.₅₆ on monolayer WSe₂", "family": "amorphous insulators on monolayer channels", "design": {"channel": "WSe2", "host": "Zr", "guest": "P", "share": 0.3, "nitrogen": 0.3}, "what": "one cell of amorphous Zr₀.₇P₀.₃O₁.₃₁N₀.₅₆", "formula": "Zr26N21O48P11", "method": "Quenched from the melt with the learned potential PET-MAD, which also gave the vibrations, and relaxed with its cell in r²SCAN (our DFT code). The gap with vibrations is from one snapshot, so its difference from the gap at rest is noisy. A gap is at Γ. It passes over one filled level for every 20 anions, and up to as many empty ones that are spread over fewer than ten atoms. The optical permittivity is from r²SCAN in VASP.", "check_against_measurements": {"summary": "This method failed its check, against 20 barriers for holes by photoemission on MoS₂ and WS₂ of one or more layers. A change of insulator was 1.31 eV off (root mean square), where 0.5 was allowed and predicting no change gives 1.28. The values were 1.0 eV off, and the worst, one each of TiO₂ and ZnO, 2.5 eV. Three changes of channel on silica were 0.95 eV off, against 0.57. Six conduction edges by internal photoemission were from 0.4 eV too low to 1.4 eV too high. These figures are from before hydrogen was tethered to the anions in the melt. The channel's gap, which the barrier for electrons subtracts, is unchecked, as are the density, the permittivity and the bonds.", "properties": {}}, "caveats": ["By our own rule, a cell is partly crystallised if its cations' strongest Bragg peak is over half a perfect crystal's. Glassy ones have 0.15 to 0.4 of it, and some lie between.", "The hybrid's gaps of these glasses can miss those of real films by about 2 eV either way. Silica's is 9.9 eV against a measured 8.9 (Afanas'ev and Stesmans, 2000)."], "quench_ps": 13.8, "partly_crystallised": false, "density_g_cm3": 4.435, "optical_permittivity_zz": 4.477, "gap_ev": {"r2scan": 3.3, "hse06": 4.145, "dielectric_dependent_pbe0": 4.686, "dielectric_dependent_pbe0_with_vibrations": 4.427}, "cations": {"P": {"anions_around": 4.0, "median_bond_angstrom": 1.586}, "Zr": {"anions_around": 6.346, "median_bond_angstrom": 2.162}}, "largest_force_left_ev_angstrom": 0.042, "structure_from_learned_potential": {"lattice_angstrom": [[11.281, 0.0, 0.0], [0.0, 11.281, 0.0], [0.0, 0.0, 11.281]], "sites_fractional": [["O", 0.0674, 0.203, 0.6845], ["O", 0.2191, 0.793, 0.5916], ["O", 0.4895, 0.7819, 0.439], ["O", 0.2477, 0.8599, 0.9134], ["N", 0.6763, 0.0641, 0.1059], ["N", 0.2729, 0.7209, 0.3573], ["Zr", 0.2301, 0.9127, 0.3376], ["Zr", 0.8983, 0.7969, 0.905], ["Zr", 0.3532, 0.6979, 0.5371], ["O", 0.4349, 0.0086, 0.0016], ["Zr", 0.5331, 0.2788, 0.7662], ["O", 0.9597, 0.7235, 0.5748], ["N", 0.8325, 0.2172, 0.3484], ["Zr", 0.0738, 0.8748, 0.6059], ["Zr", 0.9029, 0.571, 0.6655], ["O", 0.8653, 0.1181, 0.5564], ["P", 0.6801, 0.6171, 0.0739], ["O", 0.1177, 0.6264, 0.217], ["N", 0.8003, 0.9452, 0.3781], ["O", 0.1254, 0.5588, 0.4341], ["P", 0.4086, 0.452, 0.3362], ["P", 0.1816, 0.2123, 0.2287], ["Zr", 0.7072, 0.1649, 0.4815], ["O", 0.7647, 0.7174, 0.0354], ["N", 0.1819, 0.0136, 0.7048], ["N", 0.3084, 0.5936, 0.7042], ["Zr", 0.2564, 0.2836, 0.9369], ["O", 0.196, 0.1165, 0.9142], ["O", 0.0195, 0.7231, 0.0189], ["N", 0.4641, 0.5556, 0.412], ["P", 0.5521, 0.034, 0.6733], ["O", 0.0229, 0.9734, 0.9955], ["O", 0.0441, 0.876, 0.4128], ["N", 0.8881, 0.4138, 0.803], ["Zr", 0.9985, 0.422, 0.394], ["N", 0.5086, 0.6701, 0.643], ["P", 0.0059, 0.4506, 0.8778], ["N", 0.5632, 0.6564, 0.1359], ["O", 0.6031, 0.8749, 0.2358], ["P", 0.1956, 0.6064, 0.3273], ["N", 0.9291, 0.0294, 0.1971], ["O", 0.2744, 0.4941, 0.2997], ["O", 0.8281, 0.2581, 0.0436], ["Zr", 0.4542, 0.7435, 0.256], ["Zr", 0.6166, 0.6109, 0.5133], ["P", 0.1577, 0.1226, 0.6174], ["P", 0.4078, 0.3243, 0.132], ["N", 0.2649, 0.2952, 0.1424], ["O", 0.2498, 0.5833, 0.9335], ["N", 0.4606, 0.4369, 0.2048], ["Zr", 0.3347, 0.0078, 0.8564], ["O", 0.7972, 0.9316, 0.9644], ["Zr", 0.8774, 0.2567, 0.6841], ["Zr", 0.5099, 0.0343, 0.1568], ["O", 0.6069, 0.088, 0.7884], ["O", 0.762, 0.527, 0.1403], ["O", 0.7171, 0.7371, 0.4453], ["O", 0.2576, 0.1966, 0.5666], ["N", 0.6572, 0.2879, 0.8878], ["O", 0.9547, 0.4208, 0.2112], ["O", 0.7471, 0.5365, 0.5952], ["O", 0.4482, 0.9566, 0.7139], ["Zr", 0.191, 0.7715, 0.0471], ["P", 0.2232, 0.5339, 0.8064], ["O", 0.3876, 0.1952, 0.8292], ["O", 0.2636, 0.1187, 0.2962], ["O", 0.4746, 0.2119, 0.1702], ["O", 0.3971, 0.3311, 0.3991], ["Zr", 0.3894, 0.1453, 0.4444], ["O", 0.2633, 0.4033, 0.8024], ["P", 0.0525, 0.0111, 0.1259], ["Zr", 0.4345, 0.5585, 0.0274], ["N", 0.0896, 0.2679, 0.3229], ["O", 0.3808, 0.9046, 0.2341], ["O", 0.9459, 0.5084, 0.989], ["O", 0.5553, 0.0871, 0.3787], ["O", 0.9472, 0.4031, 0.5611], ["O", 0.3349, 0.9834, 0.4628], ["Zr", 0.7346, 0.1188, 0.9358], ["O", 0.468, 0.6308, 0.8645], ["N", 0.0981, 0.1482, 0.1301], ["Zr", 0.8922, 0.7623, 0.3993], ["N", 0.8809, 0.143, 0.825], ["Zr", 0.9252, 0.2414, 0.1931], ["O", 0.6389, 0.5357, 0.9688], ["O", 0.7027, 0.2729, 0.623], ["O", 0.9104, 0.5849, 0.3535], ["O", 0.9852, 0.8904, 0.7702], ["O", 0.0798, 0.3478, 0.9278], ["Zr", 0.7699, 0.4022, 0.9569], ["Zr", 0.7735, 0.9214, 0.1562], ["Zr", 0.936, 0.6009, 0.1608], ["Zr", 0.6294, 0.9052, 0.4242], ["O", 0.0909, 0.0562, 0.5131], ["P", 0.4509, 0.5841, 0.7391], ["N", 0.0795, 0.5389, 0.7878], ["O", 0.5, 0.4556, 0.726], ["O", 0.885, 0.7673, 0.2207], ["N", 0.6463, 0.9868, 0.5842], ["O", 0.498, 0.1523, 0.6101], ["O", 0.3364, 0.6837, 0.1205], ["Zr", 0.0397, 0.0583, 0.8345], ["O", 0.8453, 0.6755, 0.7948], ["Zr", 0.9377, 0.0597, 0.3938], ["N", 0.4158, 0.372, 0.9977], ["N", 0.1444, 0.9125, 0.1708]]}, "structure_after_r2scan": {"lattice_angstrom": [[11.348, -0.052, 0.044], [-0.052, 10.95, 0.333], [0.044, 0.333, 11.384]], "sites_fractional": [["O", 0.0712, 0.2119, 0.6865], ["O", 0.1936, 0.7805, 0.5977], ["O", 0.498, 0.7823, 0.4409], ["O", 0.2493, 0.8625, 0.9209], ["N", 0.6762, 0.0745, 0.0941], ["N", 0.2774, 0.7177, 0.3786], ["Zr", 0.2279, 0.9003, 0.332], ["Zr", 0.8955, 0.7858, 0.9082], ["Zr", 0.3667, 0.7843, 0.5757], ["O", 0.4393, 0.0082, 0.9954], ["Zr", 0.5285, 0.2736, 0.7312], ["O", 0.9478, 0.7345, 0.5707], ["N", 0.831, 0.2351, 0.3316], ["Zr", 0.0646, 0.8805, 0.6087], ["Zr", 0.8941, 0.574, 0.6619], ["O", 0.8612, 0.133, 0.5463], ["P", 0.6845, 0.6033, 0.1009], ["O", 0.1309, 0.6269, 0.2303], ["N", 0.8055, 0.9602, 0.3762], ["O", 0.1251, 0.5326, 0.4386], ["P", 0.4282, 0.4507, 0.3355], ["P", 0.1747, 0.2093, 0.2304], ["Zr", 0.7091, 0.1701, 0.4568], ["O", 0.7838, 0.6816, 0.0371], ["N", 0.1856, 0.0147, 0.7056], ["N", 0.3119, 0.6212, 0.7221], ["Zr", 0.2504, 0.2838, 0.9483], ["O", 0.2003, 0.1144, 0.909], ["O", 0.0242, 0.717, 0.0234], ["N", 0.5021, 0.5571, 0.3832], ["P", 0.5461, 0.0138, 0.6662], ["O", 0.0149, 0.9821, 0.9984], ["O", 0.0453, 0.8929, 0.4094], ["N", 0.9014, 0.4126, 0.7932], ["Zr", 0.9862, 0.4182, 0.3916], ["N", 0.5107, 0.682, 0.6464], ["P", 0.0053, 0.4557, 0.8801], ["N", 0.566, 0.669, 0.1257], ["O", 0.6097, 0.8785, 0.2364], ["P", 0.204, 0.5995, 0.3445], ["N", 0.9355, 0.0447, 0.1969], ["O", 0.292, 0.4903, 0.3234], ["O", 0.8189, 0.2613, 0.0232], ["Zr", 0.4633, 0.7351, 0.2625], ["Zr", 0.6091, 0.6134, 0.516], ["P", 0.1574, 0.1316, 0.6192], ["P", 0.4005, 0.3201, 0.1388], ["N", 0.2581, 0.3083, 0.157], ["O", 0.2581, 0.5929, 0.9468], ["N", 0.4623, 0.4317, 0.201], ["Zr", 0.3365, 0.0121, 0.8515], ["O", 0.7907, 0.9187, 0.9689], ["Zr", 0.8474, 0.263, 0.6806], ["Zr", 0.5095, 0.0292, 0.1477], ["O", 0.5875, 0.0631, 0.7848], ["O", 0.7546, 0.5412, 0.201], ["O", 0.7241, 0.7344, 0.4415], ["O", 0.2573, 0.201, 0.5545], ["N", 0.6764, 0.2833, 0.8294], ["O", 0.9642, 0.4268, 0.2054], ["O", 0.7362, 0.5354, 0.6117], ["O", 0.4389, 0.9253, 0.701], ["Zr", 0.1965, 0.7611, 0.056], ["P", 0.2258, 0.551, 0.8199], ["O", 0.3896, 0.202, 0.8213], ["O", 0.254, 0.1121, 0.3044], ["O", 0.4542, 0.1982, 0.1864], ["O", 0.425, 0.3262, 0.4065], ["Zr", 0.388, 0.1367, 0.4384], ["O", 0.2632, 0.4161, 0.8169], ["P", 0.0549, 0.0152, 0.1229], ["Zr", 0.4415, 0.5571, 0.033], ["N", 0.0717, 0.2463, 0.3195], ["O", 0.3844, 0.904, 0.238], ["O", 0.9291, 0.5031, 0.9832], ["O", 0.5553, 0.0853, 0.3801], ["O", 0.9264, 0.4018, 0.5551], ["O", 0.3337, 0.9602, 0.4739], ["Zr", 0.7277, 0.1042, 0.9166], ["O", 0.4925, 0.5924, 0.8618], ["N", 0.1121, 0.1533, 0.1166], ["Zr", 0.8956, 0.774, 0.3937], ["N", 0.8755, 0.1308, 0.8128], ["Zr", 0.9195, 0.2516, 0.173], ["O", 0.6448, 0.5031, 0.0153], ["O", 0.6786, 0.2725, 0.5929], ["O", 0.9201, 0.5907, 0.3538], ["O", 0.9855, 0.8899, 0.7772], ["O", 0.0766, 0.3492, 0.9371], ["Zr", 0.7631, 0.4007, 0.9257], ["Zr", 0.7787, 0.9371, 0.1611], ["Zr", 0.9316, 0.6071, 0.162], ["Zr", 0.6385, 0.9049, 0.4214], ["O", 0.0834, 0.0667, 0.5233], ["P", 0.4502, 0.5832, 0.7355], ["N", 0.0836, 0.5584, 0.8034], ["O", 0.4839, 0.4532, 0.6943], ["O", 0.8862, 0.7821, 0.2152], ["N", 0.6449, 0.9736, 0.5837], ["O", 0.4815, 0.1322, 0.6062], ["O", 0.3447, 0.6812, 0.131], ["Zr", 0.0421, 0.061, 0.8312], ["O", 0.8407, 0.6713, 0.795], ["Zr", 0.9512, 0.0823, 0.3928], ["N", 0.4136, 0.3626, 0.0035], ["N", 0.1428, 0.9091, 0.1694]]}, "run_times": ["r²SCAN and HSE06 on the channel in our DFT code, 2 runs (3 to 12 atoms): 24 to 45 s each on 16 vCPUs (AMD EPYC, Intel Xeon).", "melt, quench and vibrations of the glass with PET-MAD, 6 runs (106 atoms): 2,125 to 3,042 s each on 4 vCPUs (AMD EPYC).", "r²SCAN relaxation of the glass in our DFT code, 6 runs (106 atoms): 198 to 1,381 s each on 16 vCPUs (AMD EPYC, Intel Xeon).", "levels of the glass in our DFT code, once with HSE06 and twice with dielectric-dependent PBE0, 6 runs (106 atoms): 187 to 373 s each on 16 vCPUs (AMD EPYC).", "melt and quench of the film with PET-MAD, 16 runs (135 atoms): 894 to 3,313 s each on 4 vCPUs (AMD EPYC, Intel Xeon).", "relaxation of the sheet on the film with PET-MAD and D3, 16 runs (171 atoms): 545 to 846 s each on 4 vCPUs (AMD EPYC).", "r²SCAN+rVV10 relaxation of the stack in our DFT code, 16 runs (171 atoms): 83 to 213 s each on 16 vCPUs (AMD EPYC, Intel Xeon)."]}